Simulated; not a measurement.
{"formula": "Rh3IrZn", "space_group": "C2/m", "property": "plasma frequency and Fermi velocity", "method": {"name": "r²SCAN", "program": "The DFT code and BoltzTraP2 26.3.1", "known_error": "In our tests on 28 metals, its plasma frequencies missed the measured ones by 13% in the median and were mostly too high, most of all in the magnets Fe and FeSn, at 1.7 and 2.6 times the measured."}, "notes": ["BoltzTraP2 interpolated the bands from 3497 irreducible k-points. The sums over the Fermi surface are at 300 K, without spin–orbit coupling. The plasma frequency is Drude's, unscreened. All electrons are taken to have one mean free path λ, which isn't calculated. Correlations that make electrons heavier are left out.", "These are the figures of the magnetic order that is given, and can change much with that order."], "caution": "The crystal's structure or ground state is in some doubt; see the notes after the results.", "structure": {"cell": {"a": 16.369, "b": 2.716, "c": 6.417, "beta": 104.74}, "sites": [["Rh", "4i", 0.0153, 0, 0.2162], ["Rh", "4i", 0.1837, 0, 0.3855], ["Rh", "4i", 0.2147, 0, 0.8182], ["Ir", "4i", 0.4164, 0, 0.4237], ["Zn", "4i", 0.3834, 0, 0.9789]], "relaxed_in": "r²SCAN", "starting_structure": "a calculated one from the Alexandria database"}, "values": {"plasma_frequency_eV": 3.96, "rms_fermi_velocity_1e5_m_per_s": 2.95, "resistivity_times_mean_free_path_1e-16_ohm_m2": 10.5, "lowest_plasma_frequency_eV": 2.58, "highest_plasma_frequency_eV": 5.47, "resistivity_times_mean_free_path_along_best_axis_1e-16_ohm_m2": 5.92, "resistivity_times_mean_free_path_along_worst_axis_1e-16_ohm_m2": 20.8, "spin_polarisation_of_current_percent": 1}, "ground_state": {"method": "r²SCAN", "program": "dft", "energy_above_hull_meV_per_atom": 80, "magnetic_order": "ferromagnetic", "kind_of_order_is_decided_in_this_method": false}, "notes_on_the_results": {"notes": ["The plasma frequency is 5.47 eV along b, 3.22 at 16° from the normal to the ab plane and 2.58 at 16° from a, with a root mean square of 3.96.", "The resistivity times λ is 5.92 × 10⁻¹⁶ Ω m² along b, 14.3 at 11° from the normal to the ab plane and 20.8 at 11° from a, with a harmonic mean of 10.5.", "The mean plasma frequency is 2.81 eV for the majority spin and 2.79 eV for the minority spin, which add in squares. In these sums the two spins have 0.45 and 0.50 states per eV and atom, with root-mean-square velocities of 3.04 and 2.88 × 10⁵ m/s. With one relaxation time, the current's spin polarisation is 1%, in favour of the majority spin.", "The remaining notes are on the crystal's structure and ground state.", "The magnetic order is undecided, since the lowest states are too close to rank with confidence. DFT often gives a metal weak moments that the real one lacks, so this one's may not be real."]}, "run_times": {"this_property": ["r²SCAN single point with band energies, 15 runs (10 atoms, 720 k-points, spin-polarised): from 38 s (bands at 180 k-points) to 1.9 min (bands at 500 k-points) on 16 vCPUs (Intel Xeon), summing to 16 min.", "BoltzTraP2, band interpolation and Boltzmann transport, 3 runs (10 atoms): from 7 s (26 bands, 180 irreducible k-points) to 16 s (28 bands, 1,241 irreducible k-points) on 4 vCPUs (AMD EPYC), summing to 31 s.", "BoltzTraP2, band interpolation and Boltzmann transport (10 atoms, 28 bands, 3,497 irreducible k-points): 34 s on 32 vCPUs (AMD EPYC).", "Together these used 4.5 vCPU-hours."]}}